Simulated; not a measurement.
{"formula": "Cs2SiF6", "space_group": "Fm-3m", "property": "relaxed structure and formation energy", "method": {"name": "r²SCAN", "program": "our DFT code", "known_error": "On oxides and halides in our tests, it missed measured formation enthalpies by 0.07 eV per atom and volumes by 1% on average. Its competing phases and elements may have used one too. Put on one zero, their energies agreed within 0.13 meV per atom in nine of ten, but about one magnetic run in fifty ended in another state."}, "notes": ["The hull is built from a list of measured and predicted phases of these elements, in the same method. Most of those were relaxed by a learned potential and then loosely by DFT, which in a few left the potential's cell as it was.", "The formation energy is relative to bcc Cs, diamond Si and F₂ molecules.", "The gap of a halide in r²SCAN is typically 25 to 35% too narrow, by our tests."], "structure": {"cell": {"a": 8.885}, "sites": [["Cs", "8c", 0.25, 0.25, 0.25], ["Si", "4a", 0, 0, 0], ["F", "24e", 0.1913, 0, 0]], "relaxed_in": "r²SCAN", "before_relaxation": {"source": "a measured one from the Crystallography Open Database", "space_group": "Fm-3m", "cell": {"a": 8.89}, "sites": [["Cs", "8c", 0.25, 0.25, 0.25], ["Si", "4a", 0, 0, 0], ["F", "24e", 0.21, 0, 0]]}}, "values": {"formation_energy_eV_per_atom": -3.43, "energy_above_hull_meV_per_atom": 0, "cohesive_energy_eV_per_atom": 4.69, "band_gap_eV": 8.09, "gap_is_direct": true, "least_direct_gap_eV": 8.09, "density_g_per_cm3": 3.86, "volume_Å3_per_atom": 19.48, "magnetic_order": "none", "dimensions_of_bonding": 3, "is_polar": false, "nearest_neighbours_Å": {"Si–F": 1.7, "Cs–F": 3.18}, "neighbours": {"Cs": "12 F at 3.18 Å [distorted CsF₁₂ cuboctahedron]", "Si": "6 F at 1.70 Å [SiF₆ octahedron]", "F": "1 Si at 1.70 Å and 4 Cs at 3.18 Å"}, "shortest_distances_of_other_pairs_Å": {"Cs–Si": 3.85}, "lowest_mixture_of_other_formulas": [{"formula": "Cs3SiF7", "space_group": "P4/mbm", "share_of_atoms": 0.611, "formation_energy_eV_per_atom": -3.332, "structure_is_from": "the Materials Project"}, {"formula": "CsSiF5", "space_group": "Imm2", "share_of_atoms": 0.389, "formation_energy_eV_per_atom": -3.361, "structure_is_from": "Alexandria"}], "energy_above_that_mixture_meV_per_atom": -87}, "measured": ["Measured at an unlisted temperature: a = 8.890 Å (Zeitschrift für Physikalische Chemie, Abteilung B: Chemie der Elementarprozesse, Aufbau der Materie 31, 292, 1936; COD 1010285). Cells that old were often given in kX units, and so may be 0.2% too short. The relaxed volume is 0.2% smaller. In the measured cell, the relaxed fractional coordinates put every atom within 0.17 Å of its measured place.", "The measured highest infrared-active phonon that isn't an LO mode is 723 cm⁻¹, by infrared absorption, on a powder (Butucelba, thesis, 1971).", "The measured refractive index is about 1.38, the lower end of a range up to 1.39 (quoted by Rusevich et al., Materials, 2025).", "Measured: formation enthalpy -2801 kJ/mol, or -3.226 eV/atom (298 K).", "Measured: formation enthalpy -2801 kJ/mol (298 K).", "Measured: volume 19.52 Å³/atom (diffraction)."], "notes_on_the_results": {"notes": ["DFT reaches this structure both by itself and after a learned potential has taken the relaxation's first steps. No distortion of lower symmetry was looked for, except any that an order of spins or orbitals brings, so the crystal may be unstable against one.", "Only estimates put some other structures of this formula higher, so one may still be lower. They rest partly on a stored DFT result in VASP's r²SCAN, shifted by a fit to the scale of our DFT code's r²SCAN, and partly on a structure that a learned potential relaxed, and DFT didn't. The nearest are in space groups P6_3mc and P-3m1, and are estimated to lie about 10 and 15 meV per atom higher.", "The relaxed crystal is itself among the listed phases, one from the Materials Project, and the Materials Project or the COD lists a sample in its space group.", "No moments survive from a start with parallel spins.", "The band gap is direct, at Γ."]}, "run_times": {"relaxation_and_ground_state": ["Our DFT code, r²SCAN single point, 3 runs (9 atoms): from 4 s (6×6×6 k-mesh) to 6 s (4×4×4 k-mesh, spin-polarised) on 4 vCPUs, summing to 16 s.", "Our DFT code, r²SCAN relaxation, 2 runs (9 atoms, 4×4×4 k-mesh): 6 s (4 steps) and 7 s (5 steps) on 4 vCPUs (AMD EPYC).", "Our DFT code, r²SCAN single point with band energies, 2 runs (9 atoms, 4×4×4 k-mesh): 3 s (bands at 2 k-points) and 6 s (bands at 32 k-points) on 4 vCPUs (AMD EPYC).", "Together these used 2.5 vCPU-minutes."]}}